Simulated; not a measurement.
{"material": "amorphous Ti₁O₁.₇₁N₀.₁₉ on SiGe₃", "family": "amorphous insulators on silicon, germanium and other cubic channels", "design": {"channel": "SiGe3", "host": "Ti", "guest": null, "share": 0.1, "nitrogen": 0.1}, "what": "one periodic stack of amorphous Ti₁O₁.₇₁N₀.₁₉ and SiGe₃(001), with two interfaces", "formula": "Ti44Ge64N10O89Si24", "method": "A stack is periodic, with two abrupt interfaces on SiGe₃(001), and has no native oxide, interlayer, hydrogen or fixed charge. The insulator has just enough extra anions to take the electrons of the faces' cut bonds. The channel is an unstrained, ordered cell of eight atoms, and not a random alloy. The insulator was melted and quenched between the faces by the learned potential PET-MAD, with every mass set to 25 u, under restraints that keep the channel whole, its back bonds free of anions, the anions apart and the film unpolarised. Then r²SCAN relaxed it for up to about eight steps at one k-point, with the channel's inner planes held, and lined up the two sides by the potentials at their atoms. The insulator's edges are medians over 6 cells of the glass alone, which PET-MAD quenched and r²SCAN relaxed. They are from PBE0 with 1/ε∞ of exact exchange, in one snapshot of PET-MAD's zero-point and 300 K vibrations. The channel's edges are HSE06's at r²SCAN's lattice, with the valence edge raised as spin–orbit coupling raises r²SCAN's. The code is our DFT code, but for the channel's lattice and spin–orbit shift and the glass's ε∞, which are VASP's.", "check_against_measurements": {"summary": "This method failed its check, against internal photoemission from one group on 12 channels and photoemission from seven groups on silicon. Between channels, a change in the insulator's conduction edge over the channel's valence edge was 0.68 eV off (root mean square), where 0.5 was allowed and predicting no change gives 0.70. A change of insulator was 0.69 eV off for electrons, against 0.64, and 0.87 for holes, against 0.92. Without silica, both were about twice as far off as predicting no change. Against internal photoemission, the conduction edges of insulators other than silica lay 0.5 eV too low on silicon, on average, and 0.5 eV too high on germanium. Barriers for holes were 0.7 eV too high on average, and Al₂O₃'s and HfO₂'s on silicon 0.9 to 2.3 eV too high. Nine of the alloy channels weren't compared, SiGe among them. The channel's gap, which the barrier for electrons subtracts, is unchecked, as are the density, the permittivity and the bonds.", "properties": {}}, "caveats": ["The potential feels no long-range field, and it sets where the ions near the interface end up, and so the interface's dipole. Melting eight pairs again in r²SCAN moved their mean barriers by up to 0.7 eV, and the standard errors leave that out.", "A stack has a gap if r²SCAN gives it over 0.3 eV at its one k-point. The others are averaged in, and the mean is unsound if they are the majority.", "By our own rule, a cell is partly crystallised if its cations' strongest Bragg peak is over half a perfect crystal's. Glassy ones have 0.15 to 0.4 of it, and some lie between.", "The hybrid's gaps of these glasses can miss those of real films by about 2 eV either way. Silica's is 9.9 eV against a measured 8.9 (Afanas'ev and Stesmans, 2000)."], "this_stack": {"electron_barrier_ev": 0.515, "hole_barrier_ev": 2.578, "r2scan_gap_at_one_k_point_ev": 0.548}, "mean_of_all_stacks": {"electron_barrier_ev": 0.588, "hole_barrier_ev": 2.506, "percent_with_a_gap": 90.0}, "partly_crystallised": false, "strongest_bragg_peak_of_the_cations": 0.355, "mean_atom_of_the_channel_faces": {"bonds_to_insulator_anions": 2.0, "bonds_to_insulator_cations": 0.062, "bonds_along_the_face": 0.0, "share_with_under_four_bonds": 0.062}, "largest_force_left_ev_angstrom": 0.078, "quench_ps": 13.8, "structure_from_learned_potential": {"lattice_angstrom": [[11.229, 0.0, 0.0], [0.0, 11.229, 0.0], [0.0, 0.0, 31.893]], "sites_fractional": [["Ge", 0.0258, 0.0143, 0.4389], ["Ge", 0.2423, 0.2038, 0.4514], ["Ge", 0.9921, 0.4598, 0.4429], ["Ge", 0.2561, 0.7592, 0.45], ["Ge", 0.4816, 0.9627, 0.428], ["Ge", 0.765, 0.26, 0.4459], ["Ge", 0.5227, 0.5208, 0.4346], ["Ge", 0.7306, 0.7294, 0.4343], ["Ge", 0.3696, 0.1218, 0.3932], ["Ge", 0.3599, 0.6234, 0.3971], ["Ge", 0.8692, 0.1165, 0.3986], ["Ge", 0.8834, 0.6122, 0.3978], ["Si", 0.1372, 0.3577, 0.3982], ["Si", 0.1388, 0.8746, 0.396], ["Si", 0.634, 0.3731, 0.3961], ["Si", 0.6281, 0.8638, 0.3879], ["Si", 0.2473, 0.9986, 0.3506], ["Si", 0.2435, 0.4924, 0.3537], ["Si", 0.7488, 0.9989, 0.3519], ["Si", 0.7529, 0.4976, 0.3526], ["Ge", 0.9988, 0.248, 0.3546], ["Ge", 0.0029, 0.7515, 0.3549], ["Ge", 0.5025, 0.2522, 0.3535], ["Ge", 0.4923, 0.7413, 0.3508], ["Ge", 0.1264, 0.1236, 0.3081], ["Ge", 0.3736, 0.3764, 0.3081], ["Ge", 0.1264, 0.6236, 0.3081], ["Ge", 0.3736, 0.8764, 0.3081], ["Ge", 0.6264, 0.1236, 0.3081], ["Ge", 0.8736, 0.3764, 0.3081], ["Ge", 0.6264, 0.6236, 0.3081], ["Ge", 0.8736, 0.8764, 0.3081], ["Ge", 0.0014, 0.9986, 0.2631], ["Ge", 0.2486, 0.2514, 0.2631], ["Ge", 0.0014, 0.4986, 0.2631], ["Ge", 0.2486, 0.7514, 0.2631], ["Ge", 0.5014, 0.9986, 0.2631], ["Ge", 0.7486, 0.2514, 0.2631], ["Ge", 0.5014, 0.4986, 0.2631], ["Ge", 0.7486, 0.7514, 0.2631], ["Ge", 0.3736, 0.1236, 0.2191], ["Ge", 0.3736, 0.6236, 0.2191], ["Ge", 0.8736, 0.1236, 0.2191], ["Ge", 0.8736, 0.6236, 0.2191], ["Si", 0.1264, 0.3764, 0.2191], ["Si", 0.1264, 0.8764, 0.2191], ["Si", 0.6264, 0.3764, 0.2191], ["Si", 0.6264, 0.8764, 0.2191], ["Si", 0.2486, 0.9986, 0.176], ["Si", 0.2486, 0.4986, 0.176], ["Si", 0.7486, 0.9986, 0.176], ["Si", 0.7486, 0.4986, 0.176], ["Ge", 0.0014, 0.2514, 0.176], ["Ge", 0.0014, 0.7514, 0.176], ["Ge", 0.5014, 0.2514, 0.176], ["Ge", 0.5014, 0.7514, 0.176], ["Ge", 0.1264, 0.1236, 0.132], ["Ge", 0.3736, 0.3764, 0.132], ["Ge", 0.1264, 0.6236, 0.132], ["Ge", 0.3736, 0.8764, 0.132], ["Ge", 0.6264, 0.1236, 0.132], ["Ge", 0.8736, 0.3764, 0.132], ["Ge", 0.6264, 0.6236, 0.132], ["Ge", 0.8736, 0.8764, 0.132], ["Ge", 0.9971, 0.0034, 0.0891], ["Ge", 0.2502, 0.2497, 0.086], ["Ge", 0.0033, 0.4978, 0.0848], ["Ge", 0.2496, 0.7516, 0.0857], ["Ge", 0.5015, 0.9984, 0.0846], ["Ge", 0.7448, 0.2529, 0.0863], ["Ge", 0.4906, 0.5066, 0.0878], ["Ge", 0.7552, 0.745, 0.0875], ["Ge", 0.372, 0.1247, 0.0393], ["Ge", 0.3652, 0.6227, 0.0387], ["Ge", 0.8717, 0.1233, 0.0443], ["Ge", 0.8758, 0.6203, 0.0396], ["Si", 0.1301, 0.3755, 0.0413], ["Si", 0.1258, 0.8865, 0.0468], ["Si", 0.6124, 0.381, 0.047], ["Si", 0.6328, 0.8677, 0.0452], ["Si", 0.2206, 0.0208, 0.0006], ["Si", 0.25, 0.4884, 0.9939], ["Si", 0.7678, 0.9774, 0.0045], ["Si", 0.7212, 0.507, 0.004], ["Ge", 0.0159, 0.23, 0.0], ["Ge", 0.9832, 0.7882, 0.0021], ["Ge", 0.4674, 0.2891, 0.9985], ["Ge", 0.5294, 0.7241, 0.0], ["O", 0.6601, 0.6636, 0.7439], ["N", 0.7605, 0.218, 0.5929], ["O", 0.8711, 0.3698, 0.4603], ["O", 0.0439, 0.7771, 0.9449], ["O", 0.6233, 0.6297, 0.4541], ["O", 0.1264, 0.1209, 0.9855], ["O", 0.4447, 0.1387, 0.819], ["O", 0.7754, 0.4061, 0.9734], ["O", 0.6788, 0.0547, 0.9751], ["O", 0.8815, 0.9903, 0.8968], ["O", 0.4839, 0.7578, 0.8622], ["Ti", 0.8958, 0.8408, 0.5154], ["Ti", 0.3534, 0.6218, 0.6846], ["O", 0.0439, 0.8187, 0.7103], ["O", 0.5089, 0.6737, 0.6742], ["Ti", 0.412, 0.3592, 0.5185], ["O", 0.9231, 0.5249, 0.8283], ["Ti", 0.0553, 0.5989, 0.9169], ["O", 0.7926, 0.0063, 0.6469], ["O", 0.5761, 0.3239, 0.6433], ["N", 0.8697, 0.888, 0.9804], ["N", 0.6531, 0.3991, 0.7193], ["O", 0.0448, 0.5139, 0.4908], ["O", 0.3061, 0.3569, 0.7919], ["O", 0.0152, 0.2043, 0.6237], ["Ti", 0.8723, 0.8463, 0.9186], ["O", 0.5571, 0.9029, 0.7682], ["Ti", 0.6007, 0.219, 0.8102], ["O", 0.1083, 0.6197, 0.7738], ["O", 0.3406, 0.4921, 0.6463], ["O", 0.0269, 0.8595, 0.6253], ["O", 0.5441, 0.021, 0.4746], ["Ti", 0.7375, 0.9643, 0.7992], ["Ti", 0.8204, 0.6968, 0.834], ["O", 0.7333, 0.8371, 0.8352], ["O", 0.2612, 0.7355, 0.9018], ["O", 0.3556, 0.4418, 0.562], ["O", 0.3629, 0.0401, 0.7259], ["O", 0.8762, 0.2461, 0.7598], ["O", 0.2893, 0.4962, 0.7216], ["Ti", 0.8447, 0.3564, 0.9246], ["Ti", 0.6363, 0.6913, 0.6335], ["N", 0.3629, 0.4043, 0.9734], ["O", 0.0961, 0.867, 0.7969], ["O", 0.2987, 0.0814, 0.4839], ["O", 0.9615, 0.2675, 0.9503], ["O", 0.5401, 0.0983, 0.6751], ["O", 0.1354, 0.5439, 0.8729], ["O", 0.844, 0.4689, 0.7523], ["Ti", 0.6852, 0.0146, 0.6916], ["O", 0.6222, 0.867, 0.688], ["Ti", 0.3728, 0.649, 0.8708], ["Ti", 0.8105, 0.3462, 0.7115], ["O", 0.9644, 0.707, 0.5334], ["N", 0.7015, 0.3652, 0.8088], ["O", 0.3882, 0.8526, 0.4504], ["Ti", 0.8811, 0.3686, 0.8071], ["N", 0.6867, 0.0954, 0.8339], ["O", 0.2503, 0.733, 0.6673], ["Ti", 0.3703, 0.0795, 0.67], ["O", 0.7396, 0.1918, 0.6918], ["Ti", 0.1068, 0.158, 0.6712], ["Ti", 0.1623, 0.2607, 0.7753], ["Ti", 0.4921, 0.9251, 0.5885], ["O", 0.4911, 0.7859, 0.9509], ["O", 0.2833, 0.3192, 0.4862], ["O", 0.3007, 0.3106, 0.8904], ["Ti", 0.0833, 0.5193, 0.8181], ["Ti", 0.6231, 0.1272, 0.9283], ["O", 0.7178, 0.4372, 0.8934], ["O", 0.2146, 0.1716, 0.8259], ["O", 0.0912, 0.154, 0.453], ["O", 0.4645, 0.5221, 0.8903], ["O", 0.991, 0.9426, 0.4864], ["Ti", 0.0283, 0.559, 0.5457], ["Ti", 0.9268, 0.0931, 0.7558], ["Ti", 0.8658, 0.8777, 0.6178], ["Ti", 0.6818, 0.5017, 0.7641], ["O", 0.156, 0.2741, 0.7141], ["O", 0.3875, 0.9207, 0.5471], ["Ti", 0.2802, 0.3631, 0.6822], ["O", 0.5115, 0.3193, 0.8554], ["O", 0.6642, 0.5462, 0.6155], ["Ti", 0.4258, 0.3706, 0.9172], ["Ti", 0.0326, 0.7584, 0.7638], ["O", 0.7188, 0.7975, 0.9181], ["Ti", 0.841, 0.1166, 0.86], ["O", 0.568, 0.7813, 0.5941], ["O", 0.7901, 0.7503, 0.6365], ["O", 0.1619, 0.5555, 0.9612], ["O", 0.581, 0.0446, 0.5659], ["O", 0.9029, 0.2708, 0.8534], ["O", 0.1119, 0.3942, 0.5684], ["Ti", 0.8442, 0.1865, 0.6402], ["Ti", 0.1807, 0.8633, 0.9176], ["O", 0.9265, 0.7192, 0.8809], ["Ti", 0.002, 0.3804, 0.6148], ["O", 0.8401, 0.9096, 0.5639], ["O", 0.2572, 0.9399, 0.9603], ["O", 0.8838, 0.7343, 0.7835], ["O", 0.5725, 0.1602, 0.7566], ["Ti", 0.3686, 0.531, 0.7741], ["O", 0.7822, 0.9956, 0.7402], ["O", 0.6099, 0.3569, 0.5588], ["N", 0.8898, 0.0295, 0.8102], ["O", 0.3184, 0.9569, 0.8023], ["O", 0.2752, 0.21, 0.6498], ["O", 0.7562, 0.2023, 0.9091], ["Ti", 0.5684, 0.2652, 0.6964], ["Ti", 0.1731, 0.999, 0.8166], ["Ti", 0.2315, 0.4806, 0.5949], ["O", 0.5516, 0.9974, 0.9025], ["O", 0.1642, 0.6124, 0.5749], ["O", 0.6931, 0.5961, 0.8271], ["O", 0.9194, 0.4927, 0.5831], ["N", 0.856, 0.3586, 0.654], ["O", 0.3949, 0.9615, 0.6337], ["O", 0.1307, 0.4222, 0.6462], ["Ti", 0.3473, 0.2627, 0.8377], ["O", 0.1865, 0.0107, 0.6714], ["Ti", 0.4469, 0.0252, 0.7733], ["O", 0.4684, 0.2053, 0.5294], ["Ti", 0.1354, 0.8527, 0.6664], ["O", 0.1568, 0.9583, 0.8742], ["O", 0.7776, 0.8052, 0.4794], ["Ti", 0.4291, 0.0487, 0.5133], ["Ti", 0.6214, 0.4598, 0.8522], ["Ti", 0.5518, 0.7634, 0.7291], ["O", 0.9423, 0.4954, 0.9225], ["O", 0.0911, 0.1006, 0.7698], ["Ti", 0.6482, 0.1981, 0.5471], ["O", 0.514, 0.4941, 0.7873], ["O", 0.405, 0.6782, 0.7422], ["O", 0.309, 0.5991, 0.8212], ["O", 0.41, 0.2948, 0.7064], ["Ti", 0.5681, 0.8385, 0.9042], ["O", 0.6327, 0.6072, 0.9843], ["N", 0.5189, 0.2487, 0.9452], ["O", 0.9717, 0.1089, 0.6957], ["N", 0.0611, 0.3675, 0.796], ["O", 0.4924, 0.4492, 0.4821], ["Ti", 0.6876, 0.382, 0.6086], ["O", 0.717, 0.2065, 0.4952]]}, "structure_after_r2scan": {"lattice_angstrom": [[11.229, 0.0, 0.0], [0.0, 11.229, 0.0], [0.0, 0.0, 31.893]], "sites_fractional": [["Ge", 0.0266, 0.0077, 0.4379], ["Ge", 0.2522, 0.1814, 0.4563], ["Ge", 0.9936, 0.4681, 0.4416], ["Ge", 0.2623, 0.7628, 0.4547], ["Ge", 0.4834, 0.967, 0.4301], ["Ge", 0.7704, 0.2663, 0.4441], ["Ge", 0.5208, 0.5281, 0.4328], ["Ge", 0.7279, 0.7367, 0.4349], ["Ge", 0.3671, 0.1233, 0.3935], ["Ge", 0.3575, 0.6318, 0.3976], ["Ge", 0.8705, 0.1165, 0.3992], ["Ge", 0.8829, 0.62, 0.3973], ["Si", 0.1282, 0.3712, 0.3933], ["Si", 0.1429, 0.8685, 0.3974], ["Si", 0.6331, 0.3766, 0.3973], ["Si", 0.627, 0.8699, 0.388], ["Si", 0.245, 0.9963, 0.3515], ["Si", 0.2493, 0.498, 0.3527], ["Si", 0.7505, 0.0007, 0.3515], ["Si", 0.7535, 0.4985, 0.3532], ["Ge", 0.998, 0.2466, 0.354], ["Ge", 0.0062, 0.7541, 0.3541], ["Ge", 0.5035, 0.254, 0.3539], ["Ge", 0.4929, 0.7432, 0.3512], ["Ge", 0.1264, 0.1236, 0.3081], ["Ge", 0.3736, 0.3764, 0.3081], ["Ge", 0.1264, 0.6236, 0.3081], ["Ge", 0.3736, 0.8764, 0.3081], ["Ge", 0.6264, 0.1236, 0.3081], ["Ge", 0.8736, 0.3764, 0.3081], ["Ge", 0.6264, 0.6236, 0.3081], ["Ge", 0.8736, 0.8764, 0.3081], ["Ge", 0.0014, 0.9986, 0.2631], ["Ge", 0.2486, 0.2514, 0.2631], ["Ge", 0.0014, 0.4986, 0.2631], ["Ge", 0.2486, 0.7514, 0.2631], ["Ge", 0.5014, 0.9986, 0.2631], ["Ge", 0.7486, 0.2514, 0.2631], ["Ge", 0.5014, 0.4986, 0.2631], ["Ge", 0.7486, 0.7514, 0.2631], ["Ge", 0.3736, 0.1236, 0.2191], ["Ge", 0.3736, 0.6236, 0.2191], ["Ge", 0.8736, 0.1236, 0.2191], ["Ge", 0.8736, 0.6236, 0.2191], ["Si", 0.1264, 0.3764, 0.2191], ["Si", 0.1264, 0.8764, 0.2191], ["Si", 0.6264, 0.3764, 0.2191], ["Si", 0.6264, 0.8764, 0.2191], ["Si", 0.2486, 0.9986, 0.176], ["Si", 0.2486, 0.4986, 0.176], ["Si", 0.7486, 0.9986, 0.176], ["Si", 0.7486, 0.4986, 0.176], ["Ge", 0.0014, 0.2514, 0.176], ["Ge", 0.0014, 0.7514, 0.176], ["Ge", 0.5014, 0.2514, 0.176], ["Ge", 0.5014, 0.7514, 0.176], ["Ge", 0.1264, 0.1236, 0.132], ["Ge", 0.3736, 0.3764, 0.132], ["Ge", 0.1264, 0.6236, 0.132], ["Ge", 0.3736, 0.8764, 0.132], ["Ge", 0.6264, 0.1236, 0.132], ["Ge", 0.8736, 0.3764, 0.132], ["Ge", 0.6264, 0.6236, 0.132], ["Ge", 0.8736, 0.8764, 0.132], ["Ge", 0.9934, 0.0059, 0.0879], ["Ge", 0.2519, 0.248, 0.0866], ["Ge", 0.0026, 0.4993, 0.0856], ["Ge", 0.2465, 0.7541, 0.0864], ["Ge", 0.5003, 0.9998, 0.0854], ["Ge", 0.7458, 0.2529, 0.0866], ["Ge", 0.492, 0.5053, 0.0886], ["Ge", 0.7551, 0.7475, 0.0875], ["Ge", 0.374, 0.1246, 0.0384], ["Ge", 0.3663, 0.6251, 0.0413], ["Ge", 0.8672, 0.126, 0.0408], ["Ge", 0.8769, 0.6229, 0.0394], ["Si", 0.1314, 0.3754, 0.0433], ["Si", 0.1225, 0.8866, 0.0456], ["Si", 0.6167, 0.3828, 0.0473], ["Si", 0.6324, 0.873, 0.0455], ["Si", 0.2174, 0.0238, 0.0011], ["Si", 0.2591, 0.4851, 0.9987], ["Si", 0.7602, 0.9791, 0.0009], ["Si", 0.7206, 0.5147, 0.0046], ["Ge", 0.0191, 0.2369, 0.0006], ["Ge", 0.9766, 0.7912, 0.0007], ["Ge", 0.4767, 0.2883, 0.9994], ["Ge", 0.5278, 0.7276, 0.0036], ["O", 0.6527, 0.6704, 0.7445], ["N", 0.7849, 0.234, 0.591], ["O", 0.8794, 0.3722, 0.4587], ["O", 0.0386, 0.7755, 0.9425], ["O", 0.622, 0.6347, 0.453], ["O", 0.1236, 0.1231, 0.9853], ["O", 0.4345, 0.1689, 0.8152], ["O", 0.7783, 0.4199, 0.9727], ["O", 0.6733, 0.0465, 0.9678], ["O", 0.8933, 0.008, 0.8983], ["O", 0.4746, 0.7804, 0.8663], ["Ti", 0.888, 0.8444, 0.5161], ["Ti", 0.3559, 0.6339, 0.6824], ["O", 0.0548, 0.8258, 0.7106], ["O", 0.5087, 0.6891, 0.6723], ["Ti", 0.3938, 0.3717, 0.5127], ["O", 0.9151, 0.5357, 0.8291], ["Ti", 0.0779, 0.6012, 0.9211], ["O", 0.7957, 0.0211, 0.6474], ["O", 0.6042, 0.3515, 0.632], ["N", 0.8612, 0.8851, 0.9781], ["N", 0.6497, 0.4097, 0.7167], ["O", 0.0461, 0.5209, 0.4901], ["O", 0.2897, 0.3825, 0.7952], ["O", 0.0209, 0.2117, 0.6253], ["Ti", 0.8602, 0.8605, 0.9154], ["O", 0.5298, 0.8976, 0.767], ["Ti", 0.5981, 0.2285, 0.8199], ["O", 0.1188, 0.6349, 0.778], ["O", 0.338, 0.5059, 0.6429], ["O", 0.0369, 0.8878, 0.6262], ["O", 0.5506, 0.0382, 0.4739], ["Ti", 0.7248, 0.0078, 0.801], ["Ti", 0.806, 0.7211, 0.8284], ["O", 0.7244, 0.8613, 0.8246], ["O", 0.2482, 0.7355, 0.9038], ["O", 0.3448, 0.4498, 0.559], ["O", 0.3706, 0.0722, 0.7287], ["O", 0.8703, 0.2639, 0.7589], ["O", 0.2955, 0.5007, 0.719], ["Ti", 0.8548, 0.3712, 0.9251], ["Ti", 0.6516, 0.7198, 0.6385], ["N", 0.3717, 0.4045, 0.9769], ["O", 0.0792, 0.8914, 0.7969], ["O", 0.3121, 0.092, 0.4967], ["O", 0.9765, 0.2907, 0.9511], ["O", 0.552, 0.1132, 0.6766], ["O", 0.138, 0.5459, 0.8722], ["O", 0.8333, 0.4828, 0.754], ["Ti", 0.6906, 0.0254, 0.693], ["O", 0.6299, 0.8757, 0.6889], ["Ti", 0.3738, 0.6625, 0.874], ["Ti", 0.8115, 0.3636, 0.712], ["O", 0.9455, 0.7036, 0.5341], ["N", 0.6924, 0.3735, 0.8099], ["O", 0.3921, 0.8607, 0.4536], ["Ti", 0.8714, 0.3824, 0.8094], ["N", 0.6771, 0.1179, 0.8537], ["O", 0.2554, 0.7472, 0.6643], ["Ti", 0.375, 0.1115, 0.6724], ["O", 0.7422, 0.2096, 0.6903], ["Ti", 0.1116, 0.1672, 0.6748], ["Ti", 0.1563, 0.2768, 0.7768], ["Ti", 0.5106, 0.957, 0.5933], ["O", 0.4787, 0.7915, 0.9558], ["O", 0.2715, 0.3238, 0.4786], ["O", 0.2991, 0.3268, 0.8934], ["Ti", 0.0739, 0.5298, 0.8194], ["Ti", 0.6219, 0.1361, 0.9227], ["O", 0.7203, 0.4512, 0.8938], ["O", 0.2085, 0.1893, 0.8284], ["O", 0.1007, 0.1427, 0.453], ["O", 0.4675, 0.5346, 0.8931], ["O", 0.9882, 0.9366, 0.4858], ["Ti", 0.0167, 0.5602, 0.5444], ["Ti", 0.9231, 0.111, 0.7571], ["Ti", 0.8749, 0.8936, 0.6193], ["Ti", 0.6689, 0.5083, 0.7633], ["O", 0.1637, 0.2852, 0.7153], ["O", 0.421, 0.936, 0.5492], ["Ti", 0.2808, 0.3767, 0.6784], ["O", 0.5076, 0.3331, 0.8592], ["O", 0.6821, 0.5759, 0.6179], ["Ti", 0.4286, 0.3809, 0.92], ["Ti", 0.0367, 0.7704, 0.7646], ["O", 0.702, 0.837, 0.9121], ["Ti", 0.8422, 0.1416, 0.8685], ["O", 0.5984, 0.819, 0.5995], ["O", 0.8103, 0.7674, 0.6431], ["O", 0.1766, 0.5519, 0.9638], ["O", 0.5821, 0.0851, 0.568], ["O", 0.8996, 0.3, 0.8602], ["O", 0.1049, 0.4044, 0.5669], ["Ti", 0.8499, 0.198, 0.6406], ["Ti", 0.1726, 0.8692, 0.9184], ["O", 0.903, 0.7498, 0.8739], ["Ti", 0.0059, 0.3781, 0.6147], ["O", 0.8421, 0.9166, 0.5652], ["O", 0.2525, 0.9436, 0.96], ["O", 0.8869, 0.7382, 0.7793], ["O", 0.6059, 0.1184, 0.7739], ["Ti", 0.359, 0.5479, 0.7738], ["O", 0.7877, 0.0078, 0.7414], ["O", 0.6667, 0.3982, 0.5525], ["N", 0.8734, 0.0724, 0.8129], ["O", 0.3102, 0.9723, 0.805], ["O", 0.2631, 0.2228, 0.6473], ["O", 0.769, 0.2183, 0.9182], ["Ti", 0.5834, 0.2889, 0.6806], ["Ti", 0.1657, 0.0162, 0.8189], ["Ti", 0.2255, 0.4942, 0.5926], ["O", 0.5116, 0.0174, 0.9058], ["O", 0.1496, 0.6223, 0.5731], ["O", 0.6818, 0.6095, 0.8271], ["O", 0.9015, 0.4841, 0.5814], ["N", 0.8672, 0.3748, 0.6549], ["O", 0.3998, 0.9969, 0.6341], ["O", 0.1321, 0.4316, 0.6448], ["Ti", 0.3381, 0.2853, 0.8396], ["O", 0.1954, 0.0248, 0.6778], ["Ti", 0.4416, 0.0335, 0.7761], ["O", 0.4896, 0.2436, 0.5255], ["Ti", 0.1438, 0.8688, 0.6675], ["O", 0.151, 0.9659, 0.8752], ["O", 0.7669, 0.8132, 0.4811], ["Ti", 0.4593, 0.0727, 0.5183], ["Ti", 0.6189, 0.4777, 0.8555], ["Ti", 0.5458, 0.7727, 0.729], ["O", 0.9486, 0.5193, 0.9247], ["O", 0.0867, 0.118, 0.7721], ["Ti", 0.6691, 0.2369, 0.5464], ["O", 0.5022, 0.4996, 0.7838], ["O", 0.3962, 0.6886, 0.7395], ["O", 0.323, 0.6228, 0.8231], ["O", 0.4186, 0.2942, 0.6926], ["Ti", 0.5437, 0.8633, 0.9101], ["O", 0.6305, 0.614, 0.985], ["N", 0.5273, 0.2578, 0.9448], ["O", 0.9702, 0.1247, 0.6971], ["N", 0.048, 0.3796, 0.7953], ["O", 0.4776, 0.4702, 0.4817], ["Ti", 0.7397, 0.4267, 0.6023], ["O", 0.7319, 0.2135, 0.4948]]}, "definitions": "The barrier for holes is the channel's valence edge less the insulator's, and that for electrons is the insulator's conduction edge less the channel's. By our own rule, the glass's valence edge passes over one filled level for every 20 anions, which in oxides usually puts it 0.2 to 0.7 eV under the highest, and with nitrogen can put it further. Its conduction edge passes over up to as many empty levels that are spread over fewer than ten atoms.", "run_times": ["r²SCAN and HSE06 on the channel's crystal in our DFT code (8 atoms): 227 s on 16 vCPUs (AMD EPYC).", "melt, quench and vibrations of the glass with PET-MAD, 6 runs (105 atoms): 2,280 to 2,873 s each on 4 vCPUs (AMD EPYC).", "r²SCAN relaxation of the glass in our DFT code, 6 runs (105 atoms): 161 to 489 s each on 16 vCPUs (AMD EPYC).", "levels of the glass in our DFT code, once with HSE06 and twice with dielectric-dependent PBE0, 6 runs (105 atoms): 326 to 529 s each on 16 vCPUs (AMD EPYC, Intel Xeon).", "melt and quench of the insulator on the channel with PET-MAD, 10 runs (231 atoms): 1,015 to 1,447 s each on 16 vCPUs (AMD EPYC).", "r²SCAN relaxation of the stack in our DFT code, 10 runs (231 atoms): 223 to 638 s each on 16 vCPUs (AMD EPYC, Intel Xeon)."]}